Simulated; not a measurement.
{"fragment": "NH3", "formula": "H3N", "covered_by": "N*, 6 in the cell, or 6.2 a nm²", "face": "CsCl-type RuSi(110)", "about": "Part of a network of reactions for the thermal atomic layer deposition of RuSi on itself. The slab was cut from the crystal at rev-vdW-DF2's lattice (a = 2.931 Å), and is 6.3 Å thick, with its lowest 50% of atoms held and Ru and Si outermost. In rev-vdW-DF2 it had the lowest surface energy of 8 endings of 5 low-index faces that aren't polar, each in its smallest cell, at chemical potentials midway between those of the film's equilibria with its two neighbouring solids. In rev-vdW-DF2's tests of this slab with Cl, CO and an adatom, a finer k-mesh than the energies' moved an energy of adsorption by up to 0.03 eV (1.5%), a wider cell (where the site was the same) by 0.02 eV (1.1%), and more held layers by 0.04 eV (2.2%), where the percentages are of those energies' mean size. The film is taken to be this form of the crystal, though it may grow in another, or be amorphous.", "method": "Plane-wave PAW DFT in our DFT code. rev-vdW-DF2 made the structures and vibrations, from starts that learned potentials proposed, and r²SCAN+rVV10, optB88-vdW and RPBE are single points on those structures. optB88-vdW is close kin to rev-vdW-DF2, so their agreement shows little. RPBE has no dispersion, so it binds large fragments too weakly, to the slab and to each other. A star marks what is adsorbed. Energies are electronic, with no zero-point energy unless they say so. PET-MAD ran with D3 dispersion. The slab is Ru32Si32, with its lowest 32 atoms held, in a cell of 0.97 nm² by 22.5 Å, with a dipole correction. Its k-mesh is 2×2 shifted for structures and 3×3 for energies, which are extrapolated from a Gaussian smearing of 0.2 eV. Each energy had a search for lower electronic states. rev-vdW-DF2's also tested for a magnet, and the other methods have spin only where it found one. In a bond or a structure the slab's atoms are marked (s) and the layer's (l), and z is from the slab's highest atom under the layer alone. Atoms count as bonded within 1.22 times the sum of their covalent radii plus 0.1 Å, and hollows of different stacking aren't told apart. Wavenumbers are with the slab held still, so by the reduced mass the stretch of a bond to one of its atoms is too low, by up to about half where that atom is much the lighter. The layer is held still too, so the stretch of a heavy atom's bond to one of its light atoms can be several times too low. The layer's copies are spectators, and whatever the equation names is added to them. Every structure has that same count, which stay whole on the slab but are arranged anew, and its energy is taken against the layer alone, as its own search arranged it, which needn't be the lowest way. What is added can squeeze the spectators into the rest of a small cell, which can cost more than on a wide face at this coverage. Only a metal atom that is added, bare or in a complex, may bond to spectators, and not if one of its ligands is their like. Any other bond to one counts as another species, and so as another step. Whether such a layer would form, or last at a process's temperature, isn't tested here.", "the_layer_alone_in_rev-vdW-DF2": {"copies_by_their_bonds": {"N to 1 Ru and 2 Si": 3, "N to 2 Ru and 1 Si": 2, "N to 2 Ru and 2 Si": 1}, "it_rebuilds_the_face": "It moves atoms of the slab by up to about 0.9 Å."}, "known_errors": ["Against 9 binding energies of H, O and small molecules on Ru, Rh and Ir, derived from measurements, the mean absolute error was 0.33 eV (29% of the mean size) in rev-vdW-DF2, 0.49 (43%) in r²SCAN+rVV10, 0.33 (29%) in optB88-vdW and 0.29 (25%) in RPBE. In rev-vdW-DF2, all of them were too strong. RPBE's error is mostly that of NH₃ and two alkanes, which it binds too weakly or not at all. In rev-vdW-DF2, 7 differences between them of over 0.2 eV (0.61 on average) were 25% off, and 100% had the right sign. So rev-vdW-DF2 missed our pass mark (0.2 eV and 25%, with differences under 50% off and 85% right in sign). Trends between faces are barely tested. No measured case had a halogen, a precursor or a large ligand, or was on Mo or a compound.", "That check is of clean faces. Among spectators only two values were checked, water's binding among O on Ru and CO's barrier to burning among O on Rh (with 0.44 of a layer, against the measured 0.5), and the mean absolute error was 0.18 eV (20% of the mean size) in rev-vdW-DF2, 0.33 (37%) in r²SCAN+rVV10, 0.18 (21%) in optB88-vdW and 0.27 (30%) in RPBE. These are too few for a pass.", "A lower arrangement may exist. A fragment that is no step's reactant has seldom had such a start.", "Of 161 random states and tops on covered faces, a search twice as long from another seed found one lower by over 0.1 eV for 29 (18%), by 1.12 eV at most, and only a higher one for 25. It found one for 1 of the 2 that had none.", "In 14 random cases with no spin in the narrower cells, VASP's r²SCAN+rVV10 gave the saddles' heights over their two ends within 0.008 eV of this program's on average (1.0% of their mean size), and 0.04 eV at worst."], "search": "The learned potential PET-MAD relaxed 128 starts, and then 64 changes to the lowest. Another learned potential relaxed the lowest again. DFT relaxed 4 of the proposed structures.", "reaction": "NH3(g) → NH3*", "its_energy_eV": {"covered": {"rev-vdW-DF2": -1.36, "r²SCAN+rVV10": -1.53, "optB88-vdW": -1.37, "RPBE": -0.79, "range": "0.74 eV, 59% of their mean size (0.17 eV without RPBE)", "signs": "agree"}, "clean": {"rev-vdW-DF2": -0.99, "r²SCAN+rVV10": -1.1, "optB88-vdW": -0.96, "RPBE": -0.51}}, "rise_from_the_clean_face_eV": {"rev-vdW-DF2": -0.36, "r²SCAN+rVV10": -0.43, "optB88-vdW": -0.41, "RPBE": -0.28, "range": "0.15 eV, 41% of their mean size (0.07 eV without RPBE)", "signs": "agree"}, "in_rev-vdW-DF2": {"bonded": "N to 1 Si", "bonded_on_the_clean_face": "N to 1 Ru", "bonds_to_the_slab_Å": {"N1–Si(s)": [1.93]}, "own_bonds_Å": {"N1–H2": 1.05, "N1–H3": 1.03, "N1–H4": 1.03}, "bader_charge_e": 0.03, "bader_charges_e": {"N1": -1.25, "H2": 0.46, "H3": 0.41, "H4": 0.41}, "work_function_eV": {"the_layer_alone": 5.84, "with_it": 4.25}, "to_the_nearest_spectators_Å": ["H2–N(l) 1.94", "N1–N(l) 2.81", "N1–N(l) 2.87"], "structure_Å": "N1 0.00 0.00 2.16; H2 -0.72 0.68 1.81; H3 -0.46 -0.76 2.67; H4 0.68 0.46 2.78; Si(s) 0.83 -0.65 0.54; N(l) -1.40 1.19 0.06; N(l) 2.27 0.28 0.52; N(l) 1.01 -2.32 0.80"}, "notes_on_the_results": {"doubts": ["NH3*, with the layer, moves an atom of the slab by about 1.46 Å, so it doesn't simply lie on the face as that was cut."]}, "run_times": ["a search for a fragment's layers with the learned potential PET-MAD (84 atoms): 2,569 s on 16 vCPUs (AMD EPYC).", "anneals by molecular dynamics, and relaxations with a learned potential, and not DFT (70 atoms): 101 s on one shared H100.", "relaxations with a learned potential, and not DFT, 2 runs (70 to 74 atoms): 1 to 2 s each on one shared H100.", "rev-vdW-DF2 relaxation of a slab in our DFT code, 9 runs (70 to 74 atoms): 58 to 418 s each on 16 vCPUs (AMD EPYC, Intel Xeon).", "rev-vdW-DF2 single point on a slab in our DFT code, with a search for lower electronic states, 3 runs (70 to 74 atoms): 46 to 222 s each on 16 vCPUs (AMD EPYC, Intel Xeon).", "a search for a fragment's poses with the learned potential PET-MAD (68 atoms): 48 s on 16 vCPUs (AMD EPYC).", "a search for a fragment's poses among spectators with the learned potential PET-MAD (74 atoms): 287 s on 16 vCPUs (Intel Xeon).", "r²SCAN+rVV10 single point on a slab in our DFT code, with a search for lower electronic states, 2 runs (70 to 74 atoms): 148 to 149 s each on 16 vCPUs (AMD EPYC, Intel Xeon).", "optB88-vdW single point on a slab in our DFT code, with a search for lower electronic states, 2 runs (70 to 74 atoms): 34 to 59 s each on 16 vCPUs (AMD EPYC, Intel Xeon).", "RPBE single point on a slab in our DFT code, with a search for lower electronic states, 2 runs (70 to 74 atoms): 26 to 44 s each on 16 vCPUs (AMD EPYC, Intel Xeon).", "rev-vdW-DF2 force constants of an adsorbate by finite differences in our DFT code (74 atoms): 191 s on 16 vCPUs (AMD EPYC)."]}